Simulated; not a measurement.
{"formula": "C9H10Cl2CuN2", "space_group": "P-1", "property": "orbital make-up of the electronic states", "method": {"name": "r²SCAN+rVV10, with Löwdin's projections of the states", "program": "our DFT code", "known_error": "In our tests on 61 crystals, our DFT code and VASP agreed within 0.05 eV on a centre and 1 point on a share nine times in ten, but another choice of orbitals often changes a share by 10 to 60% of itself, and typically moves a centre by 0.1 eV, or by 0.3 for an early metal's d and 0.7 for a metal's p."}, "notes": ["Our DFT code projects the states on free atoms' orbitals, made orthogonal by Löwdin's method, and our own script averages over energy, so counts and shares are approximate.", "A shell's centre is the mean energy of the middle 80% of its filled states, over all its element's atoms, and its marks are the means around their 10% and 90% points. Its count includes its share of the bonds, so a formally empty shell has one too.", "What a shell has below the lowest energy that is counted, as in the 2s bands of N, O and F, is left out, so its count can be short.", "Energies are from the valence-band top, and states are counted down to −12 eV. A shell may have gaps between its marks, so its centre is a mean and needn't be a level. Weight in a distant band can pull a mark far out, and the centre too.", "The shares of the highest filled and the lowest empty state are means over any states that are degenerate with them. Those within 0.3 eV can differ, since a flatter band nearby can outweigh that state.", "The rest of the states lies in shells that aren't named, such as most elements' outer s, or in no orbital, as between the atoms. Most metals' empty p shells aren't projected on, so their neighbours' counts and shares take in part of that weight.", "The remaining notes are on the crystal's structure and ground state.", "r²SCAN binds monovalent Cu in halides too weakly against divalent Cu and the metal, by 0.3 to 0.5 eV for each Cu atom in our tests against measurement. So it makes the real CuCl, CuBr and CuI unstable, and halides with less Cu too stable.", "Without a U, the gap in r²SCAN+rVV10 of a compound with moments on an open d shell can be several times too narrow.", "r²SCAN+rVV10 can choose the wrong magnetic order, or give one to a crystal that really has none."], "structure": {"cell": {"a": 8.037, "b": 8.083, "c": 8.806, "alpha": 103.85, "beta": 101.65, "gamma": 101.06}, "sites": [["N", "2i", 0.0594, 0.2812, 0.0497], ["N", "2i", 0.2593, 0.7295, 0.1022], ["H", "2i", 0.0808, 0.7311, 0.4173], ["H", "2i", 0.1489, 0.3211, 0.8522], ["H", "2i", 0.1607, 0.3416, 0.3769], ["H", "2i", 0.1516, 0.0506, 0.2011], ["H", "2i", 0.3358, 0.359, 0.0956], ["H", "2i", 0.3939, 0.7844, 0.5596], ["H", "2i", 0.3948, 0.4206, 0.3912], ["H", "2i", 0.3878, 0.1207, 0.2113], ["H", "2i", 0.3793, 0.1974, 0.6004], ["H", "2i", 0.4803, 0.2388, 0.8969], ["Cu", "2i", 0.1646, 0.7423, 0.8817], ["C", "2i", 0.0391, 0.296, 0.9053], ["C", "2i", 0.137, 0.7214, 0.1876], ["C", "2i", 0.1813, 0.7379, 0.3519], ["C", "2i", 0.2316, 0.2991, 0.142], ["C", "2i", 0.2691, 0.3318, 0.3225], ["C", "2i", 0.2653, 0.1556, 0.218], ["C", "2i", 0.3575, 0.7693, 0.4309], ["C", "2i", 0.4275, 0.756, 0.1772], ["C", "2i", 0.4822, 0.7787, 0.3429], ["Cl", "2i", 0.1595, 0.9384, 0.745], ["Cl", "2i", 0.3123, 0.5743, 0.7546]], "relaxed_in": "r²SCAN+rVV10", "starting_structure": "a measured one from the Crystallography Open Database"}, "values": {"filled_shells": {"N 2p": {"electrons_per_atom": 3.6, "centre_eV": -5.0, "lower_mark_eV": -9.7, "upper_mark_eV": -1.2}, "H 1s": {"electrons_per_atom": 0.7, "centre_eV": -5.86, "lower_mark_eV": -9.8, "upper_mark_eV": -2.9}, "Cu 3d": {"electrons_per_atom": 9.3, "centre_eV": -2.05, "lower_mark_eV": -3.8, "upper_mark_eV": -0.3}, "C 2p": {"electrons_per_atom": 2.8, "centre_eV": -4.79, "lower_mark_eV": -9.2, "upper_mark_eV": -1.4}, "Cl 3p": {"electrons_per_atom": 5.6, "centre_eV": -1.36, "lower_mark_eV": -3.1, "upper_mark_eV": -0.2}}, "shares_within_0.3_eV_of_the_valence_band_top_percent": {"Cl 3p": 48, "Cu 3d": 31, "N 2p": 9, "C 2p": 7, "H 1s": 1, "the rest": 4}, "shares_within_0.3_eV_of_the_conduction_band_bottom_percent": {"Cu 3d": 52, "Cl 3p": 22, "N 2p": 14, "C 2p": 4, "H 1s": 2, "the rest": 7}, "shares_of_the_highest_filled_state_percent": {"Cl 3p": 46, "Cu 3d": 25, "N 2p": 14, "C 2p": 8, "H 1s": 2, "the rest": 5}, "shares_of_the_lowest_empty_state_percent": {"Cu 3d": 52, "Cl 3p": 22, "N 2p": 13, "C 2p": 4, "H 1s": 2, "the rest": 7}}, "ground_state": {"method": "r²SCAN+rVV10", "program": "our DFT code", "energy_above_hull_meV_per_atom": 282, "magnetic_order": "antiferromagnetic"}, "notes_on_the_results": {"notes": ["The remaining notes are on the crystal's structure and ground state.", "Its volume ends 10% smaller and its cell's b ends 7% shorter than in the measured structure from which it began. The calculation leaves out thermal and zero-point expansion."]}, "run_times": {"this_property": ["Our DFT code, r²SCAN+rVV10 single point with density of states (48 atoms, 48 k-points, 448-point k-mesh for the density of states, spin-polarised): 13 min on 16 vCPUs (AMD EPYC)."]}}